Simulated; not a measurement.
{"property": "adsorption energy", "adsorbate": "SiHMe3", "adsorbate_name": "trimethylsilane", "adsorbate_formula": "C3H10Si", "surface": "bare cubic TaN(100), distorted", "series": ["Adsorption of trimethylsilyl compounds, Me3SiX, on bare cubic TaN(100), distorted, changing the group X"], "definition": "The energy of the slab with one adsorbate, less those of the relaxed clean slab and the free adsorbate, so that a negative one means binding. It has no zero-point, thermal or spin–orbit term.", "method": "Plane-wave PAW DFT, with a dipole correction and Gaussian smearing of 0.2 eV, extrapolated to none. r²SCAN+rVV10 relaxed the slabs at a cutoff of 570 eV with a Γ-centred 3×3 mesh. rev-vdW-DF2 and vdW-DF2 each relaxed the lowest structure and its references again, with no search of its own (so a looser form may be lower in it) and with the slab scaled to its own lattice, at 510 eV (570 for vdW-DF2). The free adsorbate is in a box, at Γ with 0.01 eV of smearing, relaxed from a conformer that the learned potential OrbMol chose. The DFT code's cutoffs are the middle of a smooth edge, and its single points have its search for lower electronic states. The slab's runs have no spin.", "slab": "The slab was cut from the bulk crystal, with 3 atomic layers. The lowest is held at the bulk's places. The best arrangements from annealing with the learned potential PET-MAD-S were at most 0.01 eV lower in DFT. Its cell has 48 Ta and 48 N, and one adsorbate on one side, which is 0.65 per nm².", "search": "The learned potential PET-MAD with D3 and another learned potential proposed poses from 240 starts and 48 further moves. DFT took a few steps in 13 trials, and went on to relax 6. The search was for the whole molecule, and didn't look for its reactions, whose products may lie much lower. Starts were put in contact, so a barrier may lie between the gas and a structure here.", "known_errors": "Against 5 measured energies of small molecules on RuO₂, IrO₂ and TiN, r²SCAN+rVV10 failed our check. It missed them by 0.47 eV on average (41% of their mean), mostly binding too strongly. The other methods' errors in the energies were 31% in rev-vdW-DF2, 17% in vdW-DF2 and 36% in RPBE. None of those adsorbates had Si. Against the RPA on its own structures, on Cu, Ru, Mo and TiN, r²SCAN+rVV10 bound molecules more strongly by 0.42 eV on average (44%, in 38 cases), and atoms and radicals by 0.45 eV (12%, in 17). rev-vdW-DF2 did so by 21% and 13%. In 70 random cases, two searches that were at least as thorough as this one differed by over 0.05 eV in five (by up to 1.2 eV, or about 50%), and in a sixth only one of them found a minimum with the molecule whole. So a lower structure is missed in a few per cent or more. In 25 cases, 1.3 to 2 times the area moved the energy by 0.02 eV on average (1%), and 0.19 at most. On ten metallic faces two more held layers moved CO's and O's energies by 0.06 eV on average (2%), and by 0.13 at most. ", "notes": ["Real cubic TaN has vacancies. This perfect, thin slab distorts, which lifts one top N in four and lowers the energy by about 0.17 eV for each top Ta. That pattern is this cell's, not a measured one, and an adsorbate can change it.", "The energies here count from a higher, metastable form."], "adsorption_energy_eV": {"r²SCAN+rVV10": -0.86, "rev-vdW-DF2": -0.72, "vdW-DF2": -0.65}, "agreement": "The 3 functionals agree on the sign. They span 0.21 eV, or 24% of r²SCAN+rVV10's value.", "lower_product_from_another_start": {"about": "So in r²SCAN+rVV10 the whole adsorbate is at best metastable. The barrier to this wasn't calculated and may be high, and other products may lie lower.", "binding": "It is split into C3H9Si (bonded to the surface's N) and H (bonded to the surface's Ta). Within the adsorbate 1 Si–H bond opened.", "energy_from_the_same_zero_eV": {"r²SCAN+rVV10": -1.4, "rev-vdW-DF2": -1.05, "vdW-DF2": -0.9}}, "log10_of_the_desorption_rate_per_s": {"about": "Only an estimate, which takes the binding energy for the barrier. Its prefactor of 1e16 per second is assumed, and could be off by two or three powers of ten. Each 0.1 eV of error in the energy is about another, and r²SCAN+rVV10 mostly binds too strongly, so the true rate is probably higher, and may lie outside the range. A reaction may come first.", "150 °C": {"r²SCAN+rVV10": 6, "range_over_the_functionals": [6, 8]}, "300 °C": {"r²SCAN+rVV10": 8, "range_over_the_functionals": [8, 10]}}, "in_r²SCAN+rVV10": {"geometry": {"about": "A bond here is a distance within 0.4 Å of the sum of two covalent radii, or 0.3 Å with H.", "binding": "1 of its H is bonded to 1 Ta of the surface.", "bonds_to_the_surface": {"adsorbate H (which had bonds to 1 Si) to surface Ta (which had 5 N among its neighbours)": {"ang": [2.0], "bond_index_ICOBI": [0.18]}}, "height_of_its_lowest_Si_over_the_outermost_N_ang": 2.62, "its_most_changed_bonds_free_and_adsorbed_ang": {"Si–H": [[1.492, 1.513]]}, "largest_move_in_the_slab_but_for_H_ang": {"N": 0.16}, "shortest_distance_to_its_periodic_images_ang": 8.16}, "parts_of_the_energy_eV": {"straining_the_slab": 0.07, "straining_the_adsorbate": 0.08, "joining_the_two_in_those_shapes": -1.01}, "rVV10's_term_within_the_whole_eV": -0.43, "bader_charges_e": {"net_on_the_adsorbate's_atoms": 0.01, "at_its_closest_bonds_before_and_after": {"adsorbate H (which had bonds to 1 Si)": [-0.72, -0.72], "surface Ta (which had 5 N among its neighbours)": [1.81, 1.87]}}, "dipole_of_the_free_adsorbate_debye": 0.62, "work_function_clean_and_covered_eV": [3.35, 2.77], "d_band_centre_of_the_clean_site_from_the_fermi_level_eV": {"Ta": 0.54}, "other_relaxed_structures": [{"binding": "1 of its H is bonded to 1 Ta of the surface.", "closest_bonds": ["adsorbate H (which had bonds to 1 Si) to surface Ta (which had 5 N among its neighbours), 2.02 Å"], "energy_from_the_same_zero_eV": -0.83}, {"binding": "1 of its H is bonded to 1 Ta of the surface.", "closest_bonds": ["adsorbate H (which had bonds to 1 Si) to surface Ta (which had 5 N among its neighbours), 2.02 Å"], "energy_from_the_same_zero_eV": -0.8}, {"binding": "Its H is near enough to the surface's Ta for a long or partial bond.", "closest_bonds": ["adsorbate H (which had bonds to 1 C) to surface Ta (which had 5 N among its neighbours), 2.55 Å"], "energy_from_the_same_zero_eV": -0.49}], "structure": {"about": "In Å, from the slab's nearest atom, with z along the outward normal.", "cell_ang": [[12.409, 0.0, 0.0], [0.0, 12.409, 0.0], [0.0, 0.0, 26.0]], "adsorbate": ["Si -0.67 -0.53 3.28", "H -0.03 -0.02 2.00", "C -0.43 -2.37 3.35", "H -1.10 -2.89 2.66", "H -0.65 -2.75 4.35", "H 0.60 -2.65 3.12", "C -2.45 0.00 3.29", "H -3.08 -0.67 2.70", "H -2.56 1.02 2.90", "H -2.85 -0.01 4.30", "C 0.34 0.37 4.56", "H 0.25 1.45 4.43", "H 0.01 0.12 5.57", "H 1.40 0.11 4.48"], "nearest_atoms_of_the_slab": ["Ta 0.00 0.00 0.00", "N 1.45 1.56 0.52", "N -4.71 -1.56 0.69", "N 1.54 -1.57 0.31", "Ta -3.30 -0.08 -0.03", "N -1.60 -1.58 0.14", "Ta 0.06 -3.20 -0.02", "N -1.66 1.56 0.11", "N -1.65 -4.66 0.12", "N 1.47 -4.66 0.71", "N -4.75 1.55 0.30", "Ta -3.30 -3.02 -0.02", "Ta 2.93 0.11 0.00", "Ta 0.04 3.08 -0.03", "Ta -3.29 3.19 -0.01"]}}, "as_the_other_functionals_relaxed_it": {"rev-vdW-DF2": {"lattice_longer_by_percent": 0.4, "bond_from_its_H_to_Ta_ang": 2.01}, "vdW-DF2": {"lattice_longer_by_percent": 2.9, "bond_from_its_H_to_Ta_ang": 2.06, "note": "Relaxed again without the adsorbate, its slab ended 0.05 eV below its first form in this functional, and its energies count from that lower one."}}, "orbital_levels_from_the_vacuum_eV": {"about": "An empty level within 1.2 eV of the vacuum is left out.", "r²SCAN+rVV10": {"free_adsorbate": {"highest_filled": -7.49}}}, "runs_below": "They are those on the slab with its adsorbate, and any that ran out of memory. The references' had like inputs, and are left out with their warnings. The first steps were stopped after six on purpose, which the DFT code can call a failure.", "run_times": ["run in the DFT code that needed more memory, 20 runs: 126 to 330 s each on 8 vCPUs (AMD EPYC).", "relaxations with a learned potential, and not DFT (110 atoms): 36 s on one shared H100.", "search for poses with the learned potential PET-MAD-S 1.6.0 and D3 (110 atoms): 1,567 s on 16 vCPUs (AMD EPYC).", "r²SCAN+rVV10 first steps from several poses in the DFT code, 4 runs (110 atoms): 1,260 to 2,963 s each on 16 vCPUs (AMD EPYC).", "r²SCAN+rVV10 relaxation, 6 runs (110 atoms): 1,044 to 3,089 s each on 16 vCPUs (AMD EPYC, Intel Xeon).", "r²SCAN+rVV10 single point, 6 runs (110 atoms): 525 to 1,151 s each on 16 vCPUs (AMD EPYC, Intel Xeon).", "rev-vdW-DF2 relaxation, 2 runs (110 atoms): 791 to 1,137 s each on 16 vCPUs (AMD EPYC).", "rev-vdW-DF2 single point, 2 runs (110 atoms): 157 to 189 s each on 16 vCPUs (AMD EPYC).", "vdW-DF2 relaxation, 2 runs (110 atoms): 1,486 to 3,215 s each on 16 vCPUs (AMD EPYC).", "vdW-DF2 single point, 2 runs (110 atoms): 234 to 254 s each on 16 vCPUs (AMD EPYC)."]}